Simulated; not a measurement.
{"formula": "Mg2AlPaS6", "space_group": "R3", "property": "spin–orbit splittings at the band edges", "method": {"name": "r²SCAN with spin–orbit coupling", "program": "dft", "known_error": "In our tests on 11 semiconductors with no atom heavier than tellurium, r²SCAN's split-off energies were typically 5% under the measured ones (in Carrier and Wei, arXiv:cond-mat/0403409), while its gaps are usually too narrow, and its spin splittings have had only one test against measurement (Sakano et al., arXiv:1205.3005)."}, "notes": ["The bands, and so the gap, were made self-consistent with spin–orbit coupling, with no atom moved.", "Coordinates of k are in the reciprocal axes of the conventional cell.", "The remaining notes are on the crystal's structure and ground state.", "Few compounds of Pa have been made, so a missing competing phase is likelier than usual.", "The gap in r²SCAN is typically 20 to 30% too narrow, by our tests.", "With spin–orbit coupling a gap in r²SCAN is usually too narrow, so it needn't be nearer the real one than the gap without."], "structure": {"cell": {"a": 6.415, "c": 17.563}, "sites": [["Mg", "3a", 0, 0, 0], ["Mg", "3a", 0, 0, 0.4993], ["Al", "3a", 0, 0, 0.6936], ["Pa", "3a", 0, 0, 0.1934], ["S", "9b", 0.0239, 0.3348, 0.7651], ["S", "9b", 0.0382, 0.672, 0.2722]], "relaxed_in": "r²SCAN", "starting_structure": "a calculated one from the Alexandria database"}, "values": {"r²SCAN_gap_without_the_coupling_eV": 1.92, "r²SCAN_gap_with_the_coupling_eV": 1.78, "valence_top_at": "near k = (0.32, 0.2, 0.42)", "conduction_bottom_at": "near k = (0.04, 0, 1.42)", "valence_spin_splitting_meV": 92, "conduction_spin_splitting_meV": 9, "conduction_spin_splitting_coefficient_α_eV_Å": 0.1}, "ground_state": {"method": "r²SCAN", "program": "dft", "energy_above_hull_meV_per_atom": 79, "magnetic_order": "none"}, "notes_on_the_results": {"notes": ["Without the coupling, neither edge is a threefold level that lies clear of the other bands, so no split-off energy is given.", "Spins at the valence edge: the band's two branches lie 92 meV apart. The edge is a valley away from the k-points at which time reversal makes them meet, so it has no linear coefficient. Of such points the band comes nearest to the edge at the zone-boundary point k = (0.5, 0, 0.5), 74 meV lower, near which its branches part by 2αk, with α of 0.57 eV Å roughly along [0 3 1], 0.12 roughly along [0 3 −2], and next to nothing at right angles to both.", "Spins at the conduction edge: the band's two branches lie 8.7 meV apart. The edge lies 0.056 Å⁻¹ from the zone-boundary point k = (0, 0, 1.5), where time reversal makes them meet, and 1.4 meV lower than the band there. Near that point they part by 2αk, with a linear coefficient α of 0.10 eV Å along [0 0 1] and 0.07 across it. The spins point towards the point or away from it, in a radial pattern, one way where k lies along [0 0 1] and the other way where it lies across that. Their component along any one axis makes up at most 87% of their squared length, with each direction of k weighted by its splitting squared. But the spin–orbit field that splits the branches keeps less to one axis than the spins do, since they follow it more fully along some axes than along others. The field's share, which is the largest α² over the sum of α² along α's three principal axes, is 48%, and counts as the overall share. Rashba's pattern makes up 2% of the spins' squared length, with the same weights."]}, "run_times": {"this_property": ["r²SCAN+SOC single point with band energies (10 atoms, 4×4×4 k-mesh, with a search for the band edges over many further k-points): 25 s on 16 vCPUs (Intel Xeon)."]}}